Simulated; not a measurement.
{"formula": "CoIrSi", "space_group": "Pnma", "property": "relaxed structure and formation energy", "method": {"name": "r²SCAN", "program": "our DFT code", "known_error": "On magnetic metals in our tests, it missed measured formation enthalpies by 0.08 eV per atom and volumes by 2% on average. Its competing phases and elements may have used any of our builds. Put on one zero, their energies agreed within 0.13 meV per atom in nine of ten, but about one magnetic run in fifty ended in another state."}, "notes": ["A learned potential took the relaxation's first steps, and DFT finished it. No distortion of lower symmetry was looked for, except any that an order of spins or orbitals brings, so the crystal may be unstable against one.", "The values with spin–orbit coupling rest on a further run, with no atom moved and the spins started along c. All the others leave it out. In our tests on six compounds, our DFT code and VASP differed by 0.01 eV per atom on average in the coupling's effect on the formation energy.", "The hull is built from a list of measured and predicted phases of these elements, in the same method. Most of those were relaxed by a learned potential and then loosely by DFT, which in a few left the potential's cell as it was.", "In our tests the cohesive energies of 22 transition metals missed by 0.4 eV per atom on average, and a compound carries its elements' errors in proportion.", "The states at the Fermi level are averaged over about 0.1 eV.", "The formation energy is relative to ferromagnetic fcc Co (lower in r²SCAN than its usual form), fcc Ir and diamond Si.", "Our list of phases has no other structure of this formula, so none was compared.", "r²SCAN puts the magnetic metals Cr, Fe and Co too low in energy beside many of their compounds, so one that has been made can seem unstable, most of all where that element is among its competing phases. In our tests, the formation energies of CoSb, Co₂P, Zr₂Co, HfCo₂, FeGe, FeSi and Cr₃Si lay about 0.1 to 0.2 eV per atom above measured ones, but those of Pt's alloys with Cr or Fe (CrPt₃, FePt, FePt₃ and Fe₃Pt) lay about as far below.", "r²SCAN can give a metal moments that are too large, or that the real one lacks, and can choose the wrong order."], "structure": {"cell": {"a": 5.058, "b": 3.897, "c": 7.431}, "sites": [["Co", "4c", 0.0308, 0.25, 0.2202], ["Ir", "4c", 0.1833, 0.25, 0.5614], ["Si", "4c", 0.1886, 0.25, 0.8916]], "relaxed_in": "r²SCAN", "before_relaxation": {"source": "a calculated one from the Alexandria database", "space_group": "Pnma", "cell": {"a": 5.089, "b": 3.878, "c": 7.491}, "sites": [["Co", "4c", 0.0292, 0.25, 0.2166], ["Ir", "4c", 0.1829, 0.25, 0.5641], ["Si", "4c", 0.1896, 0.25, 0.8909]]}}, "values": {"formation_energy_eV_per_atom": -0.455, "energy_above_hull_meV_per_atom": 33, "cohesive_energy_eV_per_atom": 5.96, "band_gap_eV": 0.0, "states_at_fermi_level_per_eV_per_atom": 0.47, "unenhanced_sommerfeld_coefficient_mJ_per_K2_per_mol_of_atoms": 1.11, "density_g_per_cm3": 12.66, "volume_Å3_per_atom": 12.2, "magnetic_order": "ferromagnetic", "kind_of_order_is_decided_in_this_method": true, "net_moment_μB_per_formula_unit": 1.39, "formation_energy_with_spin_orbit_eV_per_atom": -0.443, "band_gap_with_spin_orbit_eV": 0.0, "states_at_fermi_level_with_spin_orbit_per_eV_per_atom": 0.47, "dimensions_of_bonding": 3, "is_polar": false, "nearest_neighbours_Å": {"Co–Si": 2.39, "Ir–Si": 2.41}, "neighbours": {"Co": "5 Si (2 at 2.39, 1 at 2.57 and 2 at 2.73 Å), 2 Co at 2.57 Å and 6 Ir at 2.65 to 2.76 Å", "Ir": "5 Si at 2.41 to 2.58 Å, 6 Co at 2.65 to 2.76 Å and 2 Ir at 2.84 Å", "Si": "5 Co (2 at 2.39, 1 at 2.57 and 2 at 2.73 Å) and 5 Ir at 2.41 to 2.58 Å"}, "shortest_distances_of_other_pairs_Å": {"Si–Si": 3.17}, "lowest_mixture_of_other_formulas": [{"formula": "IrSi", "space_group": "Pnma", "share_of_atoms": 0.667, "formation_energy_eV_per_atom": -0.731, "structure_is_from": "the Materials Project"}, {"formula": "Co", "share_of_atoms": 0.333}], "energy_above_that_mixture_meV_per_atom": 33}, "notes_on_the_results": {"notes": ["The relaxed crystal is itself among the listed phases, one built by analogy with a form of MnIrSi."]}, "run_times": {"relaxation_and_ground_state": ["The learned potential PET-OMat, first guess at the structure, which DFT may not use (12 atoms): 8 s on 4 vCPUs (Intel Xeon).", "Our DFT code, r²SCAN single point, 3 runs (12 atoms): from 13 s (320 k-points, light settings) to 24 s (288 k-points, spin-polarised, light settings) on 4 vCPUs (AMD EPYC), summing to 55 s.", "Our DFT code, r²SCAN single point, 23 runs (spin-polarised): from 7 s (12 atoms, 480 k-points, light settings) to 1.9 min (48 atoms, 192 k-points) on 16 vCPUs, summing to 12 min.", "Our DFT code, r²SCAN relaxation, 4 runs (spin-polarised): from 20 s (12 atoms, 280 k-points, 6 steps) to 1.7 min (48 atoms, 72 k-points, 7 steps) on 16 vCPUs (AMD EPYC), summing to 3.8 min.", "Our DFT code, r²SCAN single point with band energies (12 atoms, 768 k-points, bands at 282 k-points, spin-polarised): 30 s on 16 vCPUs (AMD EPYC).", "Our DFT code, r²SCAN single point with density of states (12 atoms, 128 k-points, 1,024-point k-mesh for the density of states, spin-polarised): 17 s on 16 vCPUs (AMD EPYC).", "Our DFT code, r²SCAN+SOC single point with density of states (12 atoms, 128 k-points, 1,024-point k-mesh for the density of states): 49 s on 16 vCPUs (AMD EPYC).", "Together these used 4.6 vCPU-hours."]}}